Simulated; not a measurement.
{"material": "Zr₂Rh on H-terminated diamond(001)", "family": "contacts to diamond", "design": {"semiconductor": "diamond", "face": "(001)", "contact": "Zr2Rh", "termination": "H"}, "name": "Zr₂Rh on H-terminated diamond(001)", "semiconductor": "diamond", "semiconductor_face": "(001)", "contact": "Zr2Rh", "contact_structure": "relaxed from COD 1524522", "contact_space_group": "I4/mcm", "spin": "none, so any magnetic order is left out", "terminating_element": "H", "segregated_element": null, "method": "Periodic cells of alternating semiconductor and contact, each with two interfaces and its own orientation of the contact, which takes the strain. The learned potential PET-MAD chose each cell's endings and arrangement. Our DFT code then relaxed all but the semiconductor's middle in r²SCAN (PAW, 480 eV). A barrier joins r²SCAN's Fermi level to the bulk's HSE06 band edges through the electrostatic potential in that middle, with spin–orbit coupling in the valence edge. It and the interface energy are means of the cell's two interfaces. The interface energy is against the bulk semiconductor and the strained contact, whose strain energy is the learned potential's, at the chemical potentials given, which are in the middle of any range that is left free, and against the pure element for any added atoms. That with no reservoir has each cell at the potentials that favour it least, of those that the two crystals allow. A relaxation has settled once its forces are under 0.12 eV/Å and the next step promises under 0.03 eV, or once they are under 0.35 eV/Å and two steps have gained under 0.03 eV.", "check_against_measurements": {"summary": "This method failed its comparison with measurements on such contacts. Against published hole barriers of 38 contacts on bare or terminated diamond, it was 0.62 eV off (root mean square), and 0.31 eV too high on average. The difference between two contacts or terminations was 0.66 eV off, which ties with the 0.67 eV of predicting none. Compounds and interface energies are unchecked. That comparison came before terminated faces were made to keep their order, and a rerun of most of those cases was no better. The calculated gap is 5.30 eV, against a measured 5.47 (as quoted by Baumann and Nemanich, Journal of Applied Physics 83, 2072, 1998). So these values are this method's, and aren't known to be a real contact's.", "properties": {}}, "notes": ["every interface is clean and at 0 K; the search lets the outer 3 to 4 Å of each crystal mix, which for a reactive metal can take up most or all of the contact, as that may be only 11 Å thick", "the search is short and can miss the lowest arrangement, and the barriers have no image lowering or band bending", "the k-mesh is shifted to leave out the zone's centre, so states at a band's very edge aren't sampled; a negative barrier means that the Fermi level lies in the band, and its size is rough", "VASP supplied the band edges' small steps from the k-mesh to the true extrema, and the spin–orbit shift", "each face has one terminating atom for each of its outer atoms, and the search favoured arrangements that keep that layer on it under the contact"], "electron_barrier_eV": 4.07, "hole_barrier_eV": 1.23, "hse06_band_gap_eV": 5.3, "interface_energy_J_per_m2": 1.78, "interface_energy_with_no_reservoir_J_per_m2": 1.92, "values_are": "means over the cells", "cells_without_a_result": 0, "barrier_standard_error_eV": 0.12, "barrier_standard_error_is": "from the difference between a cell's two interfaces", "chemical_potentials_against_the_elements_eV": {"C": 0.0, "Zr": -0.44, "Rh": -0.89}, "cells": [{"contact_face": "(211)", "contact_strains_percent": [5.8, 3.9], "area_angstrom2": 50.7, "formula": "C176H16Rh10Zr16", "electron_barrier_eV": 3.96, "hole_barrier_eV": 1.34, "interface_energy_J_per_m2": 1.73, "rough_electron_barriers_at_the_semiconductors_upper_and_lower_faces_from_the_field_in_its_middle_eV": [3.73, 4.19], "k_mesh": [6, 4, 1], "largest_force_eV_per_angstrom": 0.327, "relaxation_settled": true, "thickest_mixed_layer_angstrom": 0.0, "contact_atoms": 26, "contact_atoms_over_3.6_angstrom_from_the_semiconductors": 25, "structure_from_the_learned_potential": {"lattice_angstrom": [[-2.518, 5.035, 0.0], [-7.553, -5.035, 0.0], [1.899, 0.237, 33.486]], "species": ["Rh", "Zr", "Zr", "Zr", "Rh", "Rh", "Zr", "H", "H", "H", "H", "H", "H", "H", "H", "C", "C", "C", "C", "C", "C", "C", "C", "C", "C", "C", "C", "C", "C", "C", "C", "C", "C", "C", "C", "C", "C", "C", "C", "C", "C", "C", "C", "C", "C", "C", "C", "C", "C", "C", "C", "C", "C", "C", "C", "C", "C", "C", "C", "C", "C", "C", "C", "C", "C", "C", "C", "C", "C", "C", "C", "C", "C", "C", "C", "C", "C", "C", "C", "C", "C", "C", "C", "C", "C", "C", "C", "C", "C", "C", "C", "C", "C", "C", "C", "C", "C", "C", "C", "C", "C", "C", "C", "C", "C", "C", "C", "C", "C", "C", "C", "C", "C", "C", "C", "C", "C", "C", "C", "C", "C", "C", "C", "C", "C", "C", "C", "C", "C", "C", "C", "C", "C", "C", "C", "C", "C", "C", "C", "C", "C", "C", "C", "C", "C", "C", "C", "C", "C", "C", "C", "C", "C", "C", "C", "C", "C", "C", "C", "C", "C", "C", "C", "C", "C", "C", "C", "C", "C", "C", "C", "C", "C", "C", "C", "C", "C", "C", "C", "C", "C", "C", "C", "C", "C", "C", "C", "C", "C", "C", "C", "H", "H", "H", "H", "H", "H", "H", "H", "Zr", "Zr", "Rh", "Zr", "Zr", "Rh", "Rh", "Rh", "Zr", "Zr", "Zr", "Zr", "Rh", "Rh", "Zr", "Zr", "Zr", "Zr", "Rh"], "cartesian_positions_angstrom": [[-9.285, -1.482, -14.167], [-4.353, -1.968, -13.858], [-7.554, -3.887, -13.634], [-2.826, 1.173, -13.379], [-5.254, 1.002, -13.245], [-1.758, -1.221, -13.024], [-7.25, -0.473, -13.081], [-7.544, 1.28, -10.719], [-2.518, 3.76, -10.722], [-5.045, 1.293, -10.726], [-7.546, -3.752, -10.729], [-2.515, -1.296, -10.731], [-7.556, -1.28, -10.722], [-2.516, 1.259, -10.717], [-5.023, -1.265, -10.715], [-2.517, 3.326, -9.716], [-5.036, 1.713, -9.709], [-7.55, -3.325, -9.712], [-5.032, -3.323, -9.707], [-5.034, 3.318, -9.71], [-2.518, 1.714, -9.711], [-5.031, -1.712, -9.712], [-7.551, -1.714, -9.701], [-6.292, 1.352, -8.903], [-1.257, 1.352, -8.905], [-6.292, -3.681, -8.905], [-3.775, 3.682, -8.905], [-3.774, -1.356, -8.904], [-3.777, 1.35, -8.905], [-8.813, -1.349, -8.906], [-6.291, -1.351, -8.905], [-3.776, -0.004, -8.098], [-8.812, 0.003, -8.095], [-1.26, -0.0, -8.096], [-6.292, -0.001, -8.095], [-1.259, 2.52, -7.916], [-3.775, -2.518, -7.912], [-3.775, 2.518, -7.914], [-6.294, -2.516, -7.915], [-2.518, -0.003, -7.171], [-7.555, -5.037, -7.17], [-7.553, 0.0, -7.171], [-5.032, 0.002, -7.168], [-5.034, 2.517, -7.061], [-2.514, 2.519, -7.064], [-5.037, -2.515, -7.064], [-7.552, -2.517, -7.069], [-2.517, 1.244, -6.23], [-7.553, 1.249, -6.228], [-7.555, -3.79, -6.23], [-2.518, -1.245, -6.229], [-2.514, 3.79, -6.227], [-5.034, 1.243, -6.225], [-7.553, -1.244, -6.229], [-5.037, -1.243, -6.227], [-6.293, 1.244, -5.341], [-8.81, -1.243, -5.337], [-3.777, -1.244, -5.342], [-6.295, -3.79, -5.339], [-3.776, 3.794, -5.344], [-1.259, 1.243, -5.339], [-3.776, 1.245, -5.341], [-6.295, -1.244, -5.337], [-6.294, -2.519, -4.454], [-3.777, -2.518, -4.457], [-1.258, 2.518, -4.458], [-3.777, 2.519, -4.457], [-8.813, 0.002, -4.444], [-6.294, 0.003, -4.442], [-1.258, -0.002, -4.444], [-3.777, 0.0, -4.444], [-2.518, 0.0, -3.561], [-2.518, 2.518, -3.561], [-10.071, 0.0, -3.561], [-7.553, -2.518, -3.561], [-7.553, 0.0, -3.561], [-5.036, -2.518, -3.561], [-5.036, 0.0, -3.561], [-5.036, 2.518, -3.561], [-2.518, 1.259, -2.67], [-2.518, 3.777, -2.67], [-7.553, -3.777, -2.67], [-7.553, -1.259, -2.67], [-7.553, 1.259, -2.67], [-5.036, -1.259, -2.67], [-5.036, 1.259, -2.67], [-2.518, -1.259, -2.67], [-3.777, 3.777, -1.78], [-1.259, 1.259, -1.78], [-8.812, -1.259, -1.78], [-6.294, -3.777, -1.78], [-6.294, -1.259, -1.78], [-6.294, 1.259, -1.78], [-3.777, -1.259, -1.78], [-3.777, 1.259, -1.78], [-1.259, 0.0, -0.89], [-1.259, 2.518, -0.89], [-8.812, 0.0, -0.89], [-6.294, -2.518, -0.89], [-6.294, 0.0, -0.89], [-6.294, 2.518, -0.89], [-3.777, 0.0, -0.89], [-3.777, 2.518, -0.89], [-2.518, 2.518, 0.0], [-10.071, 0.0, 0.0], [-7.553, -2.518, 0.0], [-7.553, 0.0, 0.0], [-5.036, -2.518, 0.0], [-5.036, 0.0, 0.0], [-5.036, 2.518, 0.0], [-2.518, 0.0, 0.0], [-2.518, 3.777, 0.89], [-7.553, -3.777, 0.89], [-7.553, -1.259, 0.89], [-7.553, 1.259, 0.89], [-5.036, -1.259, 0.89], [-5.036, 1.259, 0.89], [-2.518, -1.259, 0.89], [-2.518, 1.259, 0.89], [-1.259, 1.259, 1.78], [-8.812, -1.259, 1.78], [-6.294, -3.777, 1.78], [-6.294, -1.259, 1.78], [-6.294, 1.259, 1.78], [-3.777, -1.259, 1.78], [-3.777, 1.259, 1.78], [-3.777, 3.777, 1.78], [-8.812, -2.518, 2.67], [-8.812, 0.0, 2.67], [-6.294, -2.518, 2.67], [-6.294, 0.0, 2.67], [-6.294, 2.518, 2.67], [-3.777, 0.0, 2.67], [-3.777, 2.518, 2.67], [-1.259, 0.0, 2.67], [-10.071, 0.0, 3.561], [-7.553, -2.518, 3.561], [-7.553, 0.0, 3.561], [-5.036, -2.518, 3.561], [-5.036, 0.0, 3.561], [-5.036, 2.518, 3.561], [-2.518, 0.0, 3.561], [-2.518, 2.518, 3.561], [-2.516, 1.245, 4.449], [-2.519, 3.79, 4.45], [-7.553, -3.789, 4.453], [-7.554, -1.246, 4.451], [-5.034, 1.244, 4.448], [-7.555, 1.246, 4.452], [-2.515, -1.246, 4.448], [-5.036, -1.246, 4.447], [-1.26, 1.244, 5.34], [-3.776, 1.249, 5.336], [-3.777, 3.793, 5.337], [-6.295, -3.79, 5.339], [-6.293, 1.247, 5.338], [-6.293, -1.246, 5.337], [-8.813, -1.241, 5.337], [-3.777, -1.243, 5.334], [-3.778, 2.52, 6.174], [-1.259, 2.521, 6.172], [-3.778, -2.514, 6.174], [-6.293, -2.518, 6.174], [-1.257, -0.0, 6.279], [-3.78, 0.002, 6.279], [-6.295, -0.001, 6.28], [-8.813, 0.003, 6.277], [-2.519, 2.519, 7.025], [-5.038, 2.52, 7.027], [-7.553, -2.519, 7.027], [-5.035, -2.516, 7.027], [-5.037, 0.002, 7.212], [-2.517, -0.001, 7.204], [-7.557, 0.0, 7.208], [0.001, 0.0, 7.202], [-2.518, -1.348, 8.018], [-2.518, 1.353, 8.015], [-5.033, -1.354, 8.022], [-5.034, 1.358, 8.022], [-7.555, -3.686, 8.016], [-2.516, 3.685, 8.015], [-7.556, -1.352, 8.023], [-7.551, 1.352, 8.019], [-6.295, -3.33, 8.814], [-3.776, 3.329, 8.818], [-3.77, -1.71, 8.829], [-6.292, 1.703, 8.83], [-1.258, 1.706, 8.817], [-3.775, 1.713, 8.823], [-6.295, -1.718, 8.824], [-8.815, -1.717, 8.826], [-6.323, 1.186, 9.817], [-3.797, -1.193, 9.816], [-3.754, 3.789, 9.826], [-6.29, -3.765, 9.834], [-1.265, 1.268, 9.824], [-3.744, 1.276, 9.836], [-6.302, -1.288, 9.84], [-8.82, -1.282, 9.834], [-5.48, 2.553, 11.699], [-6.868, -4.237, 12.343], [-1.319, -0.65, 12.286], [-6.231, -0.743, 12.764], [-2.178, 2.486, 13.075], [-7.241, 1.83, 13.325], [-3.787, -0.324, 13.259], [-7.313, -2.652, 14.36], [-4.826, 1.63, 14.698], [-8.216, -0.047, 15.15], [-1.452, -0.122, 14.906], [-4.773, -1.451, 15.56], [-2.303, 2.677, 15.654], [-4.827, 3.174, 17.016], [-7.307, -2.808, 17.084], [-3.145, 0.859, 17.666], [-6.428, 0.734, 17.471], [-2.312, 4.23, 17.967], [-4.843, -1.626, 18.257]]}, "structure_relaxed_in_r2scan": {"lattice_angstrom": [[-2.518, 5.035, 0.0], [-7.553, -5.035, 0.0], [1.841, 0.251, 33.998]], "species": ["Rh", "Zr", "Zr", "Zr", "Rh", "Rh", "Zr", "H", "H", "H", "H", "H", "H", "H", "H", "C", "C", "C", "C", "C", "C", "C", "C", "C", "C", "C", "C", "C", "C", "C", "C", "C", "C", "C", "C", "C", "C", "C", "C", "C", "C", "C", "C", "C", "C", "C", "C", "C", "C", "C", "C", "C", "C", "C", "C", "C", "C", "C", "C", "C", "C", "C", "C", "C", "C", "C", "C", "C", "C", "C", "C", "C", "C", "C", "C", "C", "C", "C", "C", "C", "C", "C", "C", "C", "C", "C", "C", "C", "C", "C", "C", "C", "C", "C", "C", "C", "C", "C", "C", "C", "C", "C", "C", "C", "C", "C", "C", "C", "C", "C", "C", "C", "C", "C", "C", "C", "C", "C", "C", "C", "C", "C", "C", "C", "C", "C", "C", "C", "C", "C", "C", "C", "C", "C", "C", "C", "C", "C", "C", "C", "C", "C", "C", "C", "C", "C", "C", "C", "C", "C", "C", "C", "C", "C", "C", "C", "C", "C", "C", "C", "C", "C", "C", "C", "C", "C", "C", "C", "C", "C", "C", "C", "C", "C", "C", "C", "C", "C", "C", "C", "C", "C", "C", "C", "C", "C", "C", "C", "C", "C", "C", "H", "H", "H", "H", "H", "H", "H", "H", "Zr", "Zr", "Rh", "Zr", "Zr", "Rh", "Rh", "Rh", "Zr", "Zr", "Zr", "Zr", "Rh", "Rh", "Zr", "Zr", "Zr", "Zr", "Rh"], "cartesian_positions_angstrom": [[-9.291, -1.481, -14.441], [-4.412, -2.078, -14.228], [-7.538, -3.874, -13.979], [-2.846, 1.119, -13.823], [-5.24, 1.031, -13.38], [-1.839, -1.209, -13.372], [-7.266, -0.391, -13.499], [-7.551, 1.292, -10.73], [-2.524, 3.751, -10.74], [-5.037, 1.287, -10.73], [-7.556, -3.753, -10.732], [-2.52, -1.287, -10.736], [-7.556, -1.28, -10.738], [-2.521, 1.282, -10.728], [-5.03, -1.281, -10.736], [-2.523, 3.329, -9.729], [-5.036, 1.708, -9.713], [-7.557, -3.328, -9.72], [-5.036, -3.327, -9.713], [-5.036, 3.325, -9.722], [-2.521, 1.711, -9.716], [-5.033, -1.71, -9.727], [-7.555, -1.709, -9.723], [-6.295, 1.348, -8.906], [-1.261, 1.351, -8.908], [-6.299, -3.686, -8.91], [-3.779, 3.684, -8.912], [-3.777, -1.351, -8.914], [-3.777, 1.347, -8.906], [-8.816, -1.348, -8.922], [-6.293, -1.347, -8.923], [-3.777, -0.005, -8.102], [-8.811, -0.003, -8.107], [-1.258, -0.002, -8.105], [-6.294, -0.004, -8.105], [-1.263, 2.525, -7.921], [-3.78, -2.515, -7.918], [-3.78, 2.52, -7.917], [-6.3, -2.511, -7.923], [-2.516, -0.001, -7.177], [-7.551, -5.037, -7.179], [-7.553, -0.003, -7.178], [-5.037, -0.004, -7.176], [-5.039, 2.513, -7.068], [-2.521, 2.514, -7.069], [-5.041, -2.52, -7.072], [-7.557, -2.518, -7.07], [-2.517, 1.242, -6.228], [-7.557, 1.243, -6.233], [-7.554, -3.792, -6.234], [-2.519, -1.248, -6.231], [-2.517, 3.788, -6.231], [-5.037, 1.241, -6.228], [-7.555, -1.245, -6.229], [-5.039, -1.249, -6.23], [-6.299, 1.246, -5.343], [-8.813, -1.242, -5.338], [-3.779, -1.243, -5.342], [-6.297, -3.79, -5.343], [-3.777, 3.792, -5.342], [-1.257, 1.243, -5.341], [-3.776, 1.244, -5.34], [-6.296, -1.242, -5.339], [-6.294, -2.518, -4.457], [-3.777, -2.517, -4.456], [-1.259, 2.517, -4.457], [-3.777, 2.518, -4.456], [-8.812, 0.004, -4.445], [-6.294, 0.004, -4.446], [-1.258, 0.0, -4.446], [-3.777, -0.0, -4.445], [-2.518, 0.0, -3.561], [-2.518, 2.518, -3.561], [-10.071, 0.0, -3.561], [-7.553, -2.518, -3.561], [-7.553, 0.0, -3.561], [-5.036, -2.518, -3.561], [-5.036, 0.0, -3.561], [-5.036, 2.518, -3.561], [-2.518, 1.259, -2.67], [-2.518, 3.777, -2.67], [-7.553, -3.777, -2.67], [-7.553, -1.259, -2.67], [-7.553, 1.259, -2.67], [-5.036, -1.259, -2.67], [-5.036, 1.259, -2.67], [-2.518, -1.259, -2.67], [-3.777, 3.777, -1.78], [-1.259, 1.259, -1.78], [-8.812, -1.259, -1.78], [-6.294, -3.777, -1.78], [-6.294, -1.259, -1.78], [-6.294, 1.259, -1.78], [-3.777, -1.259, -1.78], [-3.777, 1.259, -1.78], [-1.259, 0.0, -0.89], [-1.259, 2.518, -0.89], [-8.812, 0.0, -0.89], [-6.294, -2.518, -0.89], [-6.294, 0.0, -0.89], [-6.294, 2.518, -0.89], [-3.777, 0.0, -0.89], [-3.777, 2.518, -0.89], [-2.518, 2.518, 0.0], [-10.071, 0.0, 0.0], [-7.553, -2.518, 0.0], [-7.553, 0.0, 0.0], [-5.036, -2.518, 0.0], [-5.036, 0.0, 0.0], [-5.036, 2.518, 0.0], [-2.518, 0.0, 0.0], [-2.518, 3.777, 0.89], [-7.553, -3.777, 0.89], [-7.553, -1.259, 0.89], [-7.553, 1.259, 0.89], [-5.036, -1.259, 0.89], [-5.036, 1.259, 0.89], [-2.518, -1.259, 0.89], [-2.518, 1.259, 0.89], [-1.259, 1.259, 1.78], [-8.812, -1.259, 1.78], [-6.294, -3.777, 1.78], [-6.294, -1.259, 1.78], [-6.294, 1.259, 1.78], [-3.777, -1.259, 1.78], [-3.777, 1.259, 1.78], [-3.777, 3.777, 1.78], [-8.812, -2.518, 2.67], [-8.812, 0.0, 2.67], [-6.294, -2.518, 2.67], [-6.294, 0.0, 2.67], [-6.294, 2.518, 2.67], [-3.777, 0.0, 2.67], [-3.777, 2.518, 2.67], [-1.259, 0.0, 2.67], [-10.071, 0.0, 3.561], [-7.553, -2.518, 3.561], [-7.553, 0.0, 3.561], [-5.036, -2.518, 3.561], [-5.036, 0.0, 3.561], [-5.036, 2.518, 3.561], [-2.518, 0.0, 3.561], [-2.518, 2.518, 3.561], [-2.516, 1.245, 4.45], [-2.514, 3.791, 4.45], [-7.547, -3.791, 4.45], [-7.548, -1.245, 4.449], [-5.034, 1.245, 4.449], [-7.55, 1.245, 4.449], [-2.515, -1.245, 4.452], [-5.031, -1.245, 4.45], [-1.255, 1.238, 5.337], [-3.776, 1.239, 5.337], [-3.773, 3.781, 5.34], [-6.288, -3.792, 5.341], [-6.292, 1.238, 5.338], [-6.29, -1.25, 5.34], [-8.806, -1.252, 5.339], [-3.774, -1.256, 5.341], [-3.778, 2.509, 6.178], [-1.256, 2.51, 6.176], [-3.776, -2.528, 6.179], [-6.294, -2.52, 6.181], [-1.254, -0.008, 6.285], [-3.776, -0.007, 6.283], [-6.291, -0.005, 6.286], [-8.807, -0.004, 6.286], [-2.517, 2.52, 7.024], [-5.036, 2.515, 7.029], [-7.553, -2.518, 7.029], [-5.034, -2.517, 7.031], [-5.033, 0.006, 7.213], [-2.516, 0.002, 7.21], [-7.548, -0.001, 7.215], [0.004, 0.001, 7.213], [-2.516, -1.348, 8.019], [-2.514, 1.353, 8.018], [-5.034, -1.346, 8.021], [-5.03, 1.351, 8.03], [-7.554, -3.685, 8.022], [-2.511, 3.686, 8.017], [-7.555, -1.349, 8.021], [-7.555, 1.349, 8.025], [-6.296, -3.326, 8.831], [-3.773, 3.335, 8.823], [-3.773, -1.705, 8.831], [-6.292, 1.708, 8.834], [-1.258, 1.698, 8.838], [-3.77, 1.713, 8.836], [-6.295, -1.708, 8.826], [-8.811, -1.719, 8.828], [-6.304, 1.235, 9.838], [-3.788, -1.227, 9.832], [-3.759, 3.768, 9.84], [-6.291, -3.754, 9.847], [-1.26, 1.269, 9.848], [-3.756, 1.275, 9.846], [-6.296, -1.289, 9.842], [-8.815, -1.302, 9.842], [-5.514, 2.593, 11.929], [-6.82, -4.312, 12.571], [-1.376, -0.58, 12.437], [-6.283, -0.73, 13.023], [-2.188, 2.524, 13.24], [-7.274, 1.926, 13.575], [-3.805, -0.231, 13.44], [-7.347, -2.649, 14.583], [-4.823, 1.645, 14.916], [-8.324, -0.111, 15.318], [-1.486, -0.118, 15.091], [-4.762, -1.401, 15.761], [-2.352, 2.614, 15.857], [-4.899, 3.197, 17.154], [-7.419, -2.864, 17.246], [-3.279, 0.904, 17.955], [-6.497, 0.703, 17.603], [-2.372, 4.205, 18.122], [-4.987, -1.637, 18.364]]}}, {"contact_face": "(101)", "contact_strains_percent": [-2.5, -7.0], "area_angstrom2": 50.7, "formula": "C160H16Rh12Zr24", "electron_barrier_eV": 4.18, "hole_barrier_eV": 1.12, "interface_energy_J_per_m2": 1.83, "k_mesh": [6, 4, 1], "largest_force_eV_per_angstrom": 0.124, "relaxation_settled": true, "thickest_mixed_layer_angstrom": 0.0, "contact_atoms": 36, "contact_atoms_over_3.6_angstrom_from_the_semiconductors": 35, "structure_from_the_learned_potential": {"lattice_angstrom": [[-5.035, 0.0, 0.0], [-2.518, -10.071, 0.0], [-1.789, -4.314, 35.366]], "species": ["Zr", "Zr", "Rh", "Rh", "Zr", "Zr", "Zr", "Zr", "Rh", "Rh", "Zr", "Zr", "H", "H", "H", "H", "H", "H", "H", "H", "C", "C", "C", "C", "C", "C", "C", "C", "C", "C", "C", "C", "C", "C", "C", "C", "C", "C", "C", "C", "C", "C", "C", "C", "C", "C", "C", "C", "C", "C", "C", "C", "C", "C", "C", "C", "C", "C", "C", "C", "C", "C", "C", "C", "C", "C", "C", "C", "C", "C", "C", "C", "C", "C", "C", "C", "C", "C", "C", "C", "C", "C", "C", "C", "C", "C", "C", "C", "C", "C", "C", "C", "C", "C", "C", "C", "C", "C", "C", "C", "C", "C", "C", "C", "C", "C", "C", "C", "C", "C", "C", "C", "C", "C", "C", "C", "C", "C", "C", "C", "C", "C", "C", "C", "C", "C", "C", "C", "C", "C", "C", "C", "C", "C", "C", "C", "C", "C", "C", "C", "C", "C", "C", "C", "C", "C", "C", "C", "C", "C", "C", "C", "C", "C", "C", "C", "C", "C", "C", "C", "C", "C", "C", "C", "C", "C", "C", "C", "C", "C", "C", "C", "C", "C", "C", "C", "C", "C", "C", "C", "H", "H", "H", "H", "H", "H", "H", "H", "Zr", "Zr", "Rh", "Rh", "Zr", "Zr", "Zr", "Zr", "Rh", "Rh", "Zr", "Zr", "Zr", "Zr", "Rh", "Rh", "Zr", "Zr", "Zr", "Zr", "Rh", "Rh", "Zr", "Zr"], "cartesian_positions_angstrom": [[-4.85, -2.384, -14.112], [-6.112, -7.421, -14.092], [-3.498, -0.06, -13.809], [-4.76, -5.091, -13.795], [-3.529, -9.396, -13.463], [-2.266, -4.365, -13.47], [-2.336, -1.817, -11.964], [-3.605, -6.861, -11.956], [-4.885, -1.183, -11.616], [-6.163, -6.186, -11.581], [-4.782, -3.835, -11.286], [-6.079, -8.854, -11.272], [-3.767, -7.58, -8.943], [-3.767, -10.06, -8.934], [-3.762, -5.047, -8.943], [-3.774, -2.5, -8.927], [-1.257, -5.043, -8.939], [-1.255, -2.518, -8.938], [-3.796, -0.054, -8.935], [-6.292, -7.523, -8.934], [-3.779, -4.587, -7.937], [-3.775, -8.011, -7.928], [-3.782, -2.971, -7.928], [-6.292, -9.63, -7.943], [-3.778, -9.625, -7.927], [-1.256, -4.589, -7.936], [-6.296, -8.007, -7.936], [-1.259, -2.973, -7.937], [-2.518, -7.651, -7.127], [-5.041, -2.614, -7.121], [-5.036, -4.948, -7.127], [-5.036, -7.652, -7.128], [-5.038, -9.982, -7.128], [-2.518, -4.943, -7.127], [-2.514, -9.981, -7.128], [-2.516, -2.614, -7.129], [-2.516, -6.298, -6.318], [-5.04, -6.299, -6.315], [-2.518, -1.262, -6.318], [-5.034, -1.263, -6.318], [-5.035, -8.818, -6.138], [-2.522, -8.816, -6.138], [-2.521, -3.779, -6.139], [-5.036, -3.782, -6.139], [-1.257, -1.259, -5.394], [-6.297, -6.295, -5.388], [-3.778, -1.259, -5.391], [-3.779, -6.295, -5.392], [-6.297, -8.815, -5.295], [-1.26, -3.783, -5.292], [-3.779, -8.82, -5.286], [-3.78, -3.779, -5.289], [-3.776, -0.008, -4.451], [-6.298, -7.547, -4.448], [-6.296, -5.048, -4.45], [-1.259, -0.017, -4.449], [-3.774, -7.546, -4.45], [-1.256, -2.511, -4.45], [-3.774, -5.049, -4.451], [-3.779, -2.51, -4.446], [-5.036, -10.071, -3.561], [-5.036, -7.553, -3.561], [-5.036, -5.036, -3.561], [-2.518, -10.071, -3.561], [-2.518, -7.553, -3.561], [-2.518, -5.036, -3.561], [-2.518, -2.518, -3.561], [-5.036, -2.518, -3.561], [-5.036, -8.812, -2.67], [-5.036, -6.294, -2.67], [-5.036, -3.777, -2.67], [-2.518, -8.812, -2.67], [-2.518, -6.294, -2.67], [-2.518, -3.777, -2.67], [-2.518, -1.259, -2.67], [-5.036, -1.259, -2.67], [-1.259, -1.259, -1.78], [-3.777, -8.812, -1.78], [-3.777, -6.294, -1.78], [-3.777, -1.259, -1.78], [-6.294, -8.812, -1.78], [-6.294, -6.294, -1.78], [-1.259, -3.777, -1.78], [-3.777, -3.777, -1.78], [-3.777, -10.071, -0.89], [-3.777, -7.553, -0.89], [-3.777, -5.036, -0.89], [-3.777, 0.0, -0.89], [-6.294, -7.553, -0.89], [-6.294, -5.036, -0.89], [-1.259, -2.518, -0.89], [-3.777, -2.518, -0.89], [-5.036, -2.518, 0.0], [-2.518, -10.071, 0.0], [-2.518, -7.553, 0.0], [-2.518, -2.518, 0.0], [-5.036, -10.071, 0.0], [-5.036, -7.553, 0.0], [-5.036, -5.036, 0.0], [-2.518, -5.036, 0.0], [-5.036, -1.259, 0.89], [-2.518, -8.812, 0.89], [-2.518, -6.294, 0.89], [-2.518, -1.259, 0.89], [-5.036, -8.812, 0.89], [-5.036, -6.294, 0.89], [-5.036, -3.777, 0.89], [-2.518, -3.777, 0.89], [-3.777, -3.777, 1.78], [-3.777, -1.259, 1.78], [-6.294, -8.812, 1.78], [-1.259, -3.777, 1.78], [-1.259, -1.259, 1.78], [-3.777, -8.812, 1.78], [-3.777, -6.294, 1.78], [-6.294, -6.294, 1.78], [-3.777, -2.518, 2.67], [-6.294, -10.071, 2.67], [-6.294, -7.553, 2.67], [-1.259, -2.518, 2.67], [-3.777, -10.071, 2.67], [-3.777, -7.553, 2.67], [-3.777, -5.036, 2.67], [-1.259, -5.036, 2.67], [-2.518, -5.036, 3.561], [-2.518, -2.518, 3.561], [-5.036, -10.071, 3.561], [-5.036, -5.036, 3.561], [-5.036, -2.518, 3.561], [-2.518, -10.071, 3.561], [-2.518, -7.553, 3.561], [-5.036, -7.553, 3.561], [-2.514, -6.28, 4.447], [-2.513, -8.824, 4.448], [-5.036, -3.792, 4.448], [-5.036, -6.28, 4.447], [-2.517, -1.244, 4.449], [-5.029, -8.825, 4.449], [-2.518, -3.792, 4.448], [-5.034, -1.245, 4.448], [-6.288, -8.828, 5.336], [-3.778, -3.791, 5.338], [-6.293, -6.281, 5.338], [-1.258, -1.244, 5.339], [-3.771, -8.827, 5.333], [-3.776, -1.242, 5.339], [-3.776, -6.28, 5.336], [-1.26, -3.79, 5.338], [-6.29, -7.553, 6.176], [-3.773, -7.553, 6.172], [-3.774, -2.514, 6.179], [-1.256, -2.517, 6.175], [-1.252, -5.038, 6.275], [-6.292, -10.073, 6.28], [-3.769, -5.036, 6.278], [-1.256, 0.001, 6.276], [-2.516, -7.554, 7.026], [-5.035, -2.521, 7.024], [-5.03, -7.557, 7.026], [-2.513, -2.517, 7.027], [-5.029, -5.041, 7.2], [-2.514, 0.0, 7.206], [-5.033, 0.0, 7.204], [-2.512, -5.041, 7.204], [-2.507, -8.72, 8.014], [-5.029, -8.721, 8.018], [-2.518, -3.685, 8.014], [-5.027, -3.687, 8.014], [-5.025, -1.354, 8.012], [-2.516, -6.389, 8.018], [-5.028, -6.389, 8.014], [-2.52, -1.349, 8.019], [-3.767, -8.365, 8.822], [-6.288, -8.362, 8.822], [-3.773, -1.71, 8.829], [-1.257, -3.326, 8.812], [-6.289, -6.746, 8.82], [-3.774, -3.327, 8.824], [-3.771, -6.746, 8.828], [-1.254, -1.711, 8.814], [-1.25, -3.812, 9.808], [-3.766, -8.843, 9.818], [-6.289, -8.827, 9.82], [-3.783, -1.266, 9.833], [-3.779, -6.267, 9.825], [-6.284, -6.293, 9.826], [-1.235, -1.222, 9.811], [-3.77, -3.779, 9.829], [-1.494, -2.493, 12.165], [-2.784, -7.516, 12.171], [-1.404, -5.167, 12.478], [-0.156, -0.105, 12.513], [-3.956, -4.495, 12.859], [-5.221, -9.538, 12.87], [-5.299, -6.989, 14.368], [-4.034, -1.958, 14.364], [-2.806, -6.272, 14.692], [-1.547, -1.232, 14.708], [-1.461, -3.938, 14.984], [-2.723, -8.973, 15.001], [-5.327, -9.669, 16.665], [-4.068, -4.629, 16.652], [-2.736, -2.337, 16.982], [-3.998, -7.366, 16.981], [-5.278, -1.575, 17.328], [-6.539, -6.605, 17.33], [-2.818, -9.063, 18.937], [-1.56, -4.023, 18.941], [-4.099, -3.275, 19.278], [-5.356, -8.317, 19.278], [-2.778, -0.974, 19.606], [-4.036, -6.004, 19.592]]}, "structure_relaxed_in_r2scan": {"lattice_angstrom": [[-5.035, 0.0, 0.0], [-2.518, -10.071, 0.0], [-1.734, -4.389, 35.822]], "species": ["Zr", "Zr", "Rh", "Rh", "Zr", "Zr", "Zr", "Zr", "Rh", "Rh", "Zr", "Zr", "H", "H", "H", "H", "H", "H", "H", "H", "C", "C", "C", "C", "C", "C", "C", "C", "C", "C", "C", "C", "C", "C", "C", "C", "C", "C", "C", "C", "C", "C", "C", "C", "C", "C", "C", "C", "C", "C", "C", "C", "C", "C", "C", "C", "C", "C", "C", "C", "C", "C", "C", "C", "C", "C", "C", "C", "C", "C", "C", "C", "C", "C", "C", "C", "C", "C", "C", "C", "C", "C", "C", "C", "C", "C", "C", "C", "C", "C", "C", "C", "C", "C", "C", "C", "C", "C", "C", "C", "C", "C", "C", "C", "C", "C", "C", "C", "C", "C", "C", "C", "C", "C", "C", "C", "C", "C", "C", "C", "C", "C", "C", "C", "C", "C", "C", "C", "C", "C", "C", "C", "C", "C", "C", "C", "C", "C", "C", "C", "C", "C", "C", "C", "C", "C", "C", "C", "C", "C", "C", "C", "C", "C", "C", "C", "C", "C", "C", "C", "C", "C", "C", "C", "C", "C", "C", "C", "C", "C", "C", "C", "C", "C", "C", "C", "C", "C", "C", "C", "H", "H", "H", "H", "H", "H", "H", "H", "Zr", "Zr", "Rh", "Rh", "Zr", "Zr", "Zr", "Zr", "Rh", "Rh", "Zr", "Zr", "Zr", "Zr", "Rh", "Rh", "Zr", "Zr", "Zr", "Zr", "Rh", "Rh", "Zr", "Zr"], "cartesian_positions_angstrom": [[-4.878, -2.338, -14.362], [-6.138, -7.375, -14.356], [-3.479, -0.013, -14.063], [-4.736, -5.049, -14.063], [-3.534, -9.32, -13.723], [-2.272, -4.286, -13.727], [-2.344, -1.761, -12.227], [-3.61, -6.798, -12.222], [-4.901, -1.025, -11.876], [-6.167, -6.058, -11.875], [-4.857, -3.779, -11.501], [-6.137, -8.813, -11.489], [-3.777, -7.571, -8.949], [-3.771, -10.053, -8.952], [-3.772, -5.028, -8.946], [-3.78, -2.513, -8.948], [-1.266, -5.022, -8.947], [-1.257, -2.52, -8.948], [-3.785, -0.01, -8.946], [-6.299, -7.538, -8.941], [-3.779, -4.585, -7.939], [-3.778, -8.001, -7.939], [-3.778, -2.962, -7.943], [-6.295, -9.622, -7.943], [-3.778, -9.623, -7.944], [-1.259, -4.584, -7.939], [-6.296, -7.999, -7.939], [-1.26, -2.962, -7.942], [-2.52, -7.642, -7.131], [-5.037, -2.606, -7.132], [-5.037, -4.944, -7.13], [-5.037, -7.642, -7.131], [-5.036, -9.98, -7.136], [-2.518, -4.944, -7.132], [-2.52, -9.979, -7.135], [-2.519, -2.606, -7.132], [-2.519, -6.293, -6.322], [-5.037, -6.293, -6.32], [-2.518, -1.257, -6.322], [-5.035, -1.256, -6.322], [-5.036, -8.813, -6.142], [-2.518, -8.812, -6.142], [-2.519, -3.775, -6.142], [-5.035, -3.774, -6.14], [-1.259, -1.259, -5.393], [-6.296, -6.296, -5.392], [-3.777, -1.259, -5.392], [-3.778, -6.296, -5.392], [-6.295, -8.813, -5.292], [-1.259, -3.776, -5.291], [-3.777, -8.813, -5.293], [-3.777, -3.776, -5.29], [-3.777, -0.009, -4.449], [-6.294, -7.546, -4.448], [-6.295, -5.045, -4.45], [-1.259, -0.009, -4.45], [-3.777, -7.546, -4.449], [-1.259, -2.508, -4.449], [-3.776, -5.046, -4.449], [-3.776, -2.508, -4.448], [-5.036, -10.071, -3.561], [-5.036, -7.553, -3.561], [-5.036, -5.036, -3.561], [-2.518, -10.071, -3.561], [-2.518, -7.553, -3.561], [-2.518, -5.036, -3.561], [-2.518, -2.518, -3.561], [-5.036, -2.518, -3.561], [-5.036, -8.812, -2.67], [-5.036, -6.294, -2.67], [-5.036, -3.777, -2.67], [-2.518, -8.812, -2.67], [-2.518, -6.294, -2.67], [-2.518, -3.777, -2.67], [-2.518, -1.259, -2.67], [-5.036, -1.259, -2.67], [-1.259, -1.259, -1.78], [-3.777, -8.812, -1.78], [-3.777, -6.294, -1.78], [-3.777, -1.259, -1.78], [-6.294, -8.812, -1.78], [-6.294, -6.294, -1.78], [-1.259, -3.777, -1.78], [-3.777, -3.777, -1.78], [-3.777, -10.071, -0.89], [-3.777, -7.553, -0.89], [-3.777, -5.036, -0.89], [-3.777, 0.0, -0.89], [-6.294, -7.553, -0.89], [-6.294, -5.036, -0.89], [-1.259, -2.518, -0.89], [-3.777, -2.518, -0.89], [-5.036, -2.518, 0.0], [-2.518, -10.071, 0.0], [-2.518, -7.553, 0.0], [-2.518, -2.518, 0.0], [-5.036, -10.071, 0.0], [-5.036, -7.553, 0.0], [-5.036, -5.036, 0.0], [-2.518, -5.036, 0.0], [-5.036, -1.259, 0.89], [-2.518, -8.812, 0.89], [-2.518, -6.294, 0.89], [-2.518, -1.259, 0.89], [-5.036, -8.812, 0.89], [-5.036, -6.294, 0.89], [-5.036, -3.777, 0.89], [-2.518, -3.777, 0.89], [-3.777, -3.777, 1.78], [-3.777, -1.259, 1.78], [-6.294, -8.812, 1.78], [-1.259, -3.777, 1.78], [-1.259, -1.259, 1.78], [-3.777, -8.812, 1.78], [-3.777, -6.294, 1.78], [-6.294, -6.294, 1.78], [-3.777, -2.518, 2.67], [-6.294, -10.071, 2.67], [-6.294, -7.553, 2.67], [-1.259, -2.518, 2.67], [-3.777, -10.071, 2.67], [-3.777, -7.553, 2.67], [-3.777, -5.036, 2.67], [-1.259, -5.036, 2.67], [-2.518, -5.036, 3.561], [-2.518, -2.518, 3.561], [-5.036, -10.071, 3.561], [-5.036, -5.036, 3.561], [-5.036, -2.518, 3.561], [-2.518, -10.071, 3.561], [-2.518, -7.553, 3.561], [-5.036, -7.553, 3.561], [-2.52, -6.28, 4.452], [-2.52, -8.826, 4.452], [-5.036, -3.791, 4.452], [-5.04, -6.28, 4.452], [-2.517, -1.245, 4.451], [-5.039, -8.826, 4.451], [-2.515, -3.791, 4.452], [-5.037, -1.245, 4.451], [-6.296, -8.825, 5.342], [-3.776, -3.789, 5.34], [-6.298, -6.281, 5.343], [-1.26, -1.246, 5.341], [-3.779, -8.827, 5.34], [-3.777, -1.245, 5.34], [-3.78, -6.282, 5.341], [-1.258, -3.79, 5.343], [-6.298, -7.553, 6.181], [-3.779, -7.555, 6.179], [-3.775, -2.517, 6.18], [-1.258, -2.518, 6.18], [-1.257, -5.035, 6.289], [-6.291, -10.071, 6.288], [-3.773, -5.036, 6.287], [-1.258, -0.001, 6.289], [-2.522, -7.553, 7.03], [-5.035, -2.519, 7.03], [-5.037, -7.556, 7.031], [-2.516, -2.518, 7.031], [-5.032, -5.037, 7.216], [-2.516, -0.002, 7.217], [-5.033, -0.0, 7.215], [-2.515, -5.036, 7.217], [-2.515, -8.722, 8.021], [-5.037, -8.723, 8.024], [-2.517, -3.686, 8.023], [-5.03, -3.688, 8.022], [-5.03, -1.35, 8.021], [-2.521, -6.385, 8.022], [-5.035, -6.387, 8.022], [-2.518, -1.351, 8.025], [-3.774, -8.365, 8.829], [-6.295, -8.36, 8.831], [-3.775, -1.709, 8.834], [-1.256, -3.332, 8.83], [-6.296, -6.739, 8.83], [-3.774, -3.33, 8.834], [-3.777, -6.743, 8.835], [-1.256, -1.709, 8.829], [-1.253, -3.796, 9.832], [-3.774, -8.815, 9.835], [-6.296, -8.802, 9.838], [-3.784, -1.279, 9.841], [-3.783, -6.297, 9.841], [-6.291, -6.301, 9.838], [-1.247, -1.249, 9.834], [-3.774, -3.761, 9.844], [-1.473, -2.531, 12.307], [-2.751, -7.565, 12.322], [-1.439, -5.284, 12.701], [-0.186, -0.247, 12.702], [-3.997, -4.544, 13.05], [-5.263, -9.581, 13.058], [-5.334, -7.059, 14.548], [-4.073, -2.023, 14.544], [-2.87, -6.298, 14.884], [-1.609, -1.264, 14.885], [-1.47, -3.97, 15.178], [-2.73, -9.006, 15.186], [-5.346, -9.736, 16.83], [-4.087, -4.698, 16.827], [-2.724, -2.398, 17.177], [-3.986, -7.43, 17.178], [-5.269, -1.592, 17.536], [-6.53, -6.625, 17.539], [-2.813, -9.106, 19.1], [-1.555, -4.068, 19.102], [-4.102, -3.263, 19.464], [-5.357, -8.301, 19.463], [-2.738, -0.961, 19.812], [-3.996, -5.994, 19.81]]}}], "notes_on_the_results": {"notes": ["the search could add or remove atoms at the chemical potentials given, as if from a reservoir, and the interface energy includes what that gained; had the two crystals been their only source, with pure elements left over, the same cells would give 1.92 J/m², or less if those elements reacted in turn"]}, "run_times": ["structure search with the learned potential PET-MAD, 2 runs (212 to 218 atoms): 2,162 to 2,176 s each on 16 vCPUs (Intel Xeon).", "r²SCAN relaxation in our DFT code, 2 runs (212 to 218 atoms): 318 to 712 s each on 16 vCPUs (AMD EPYC).", "r²SCAN single point in our DFT code, 2 runs (212 to 218 atoms): 636 to 664 s each on 16 vCPUs (AMD EPYC)."]}